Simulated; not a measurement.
{"property": "adsorption energy", "adsorbate": "Pt(MeCp)Me3", "adsorbate_name": "trimethyl(methylcyclopentadienyl)platinum", "adsorbate_formula": "C9H16Pt", "surface": "bare Cu(100)", "definition": "The energy of the slab with one adsorbate, less those of the relaxed clean slab and the free adsorbate, so that a negative one means binding. It has no zero-point, thermal or spin–orbit term.", "method": "Plane-wave PAW DFT, with a dipole correction and Gaussian smearing of 0.2 eV, extrapolated to none. r²SCAN+rVV10 relaxed the slabs at a cutoff of 570 eV with a shifted 2×2 mesh, and their energies are single points with a shifted 4×4 mesh. rev-vdW-DF2 and vdW-DF2 each relaxed the lowest structure and its references again, with no search of its own (so a looser form may be lower in it) and with the slab scaled to its own lattice, at 510 eV (570 for vdW-DF2). The free adsorbate is in a box, at Γ with 0.01 eV of smearing, relaxed from a conformer that the learned potential OrbMol chose. The DFT code's cutoffs are the middle of a smooth edge, and its single points have its search for lower electronic states. The slab's runs have no spin.", "slab": "The slab was cut from the bulk crystal, with 4 atomic layers. The lowest 2 are held at the bulk's places. Its cell has 64 Cu, and one adsorbate on one side, which is 0.99 per nm².", "search": "The learned potential PET-MAD with D3 and another learned potential proposed poses from 240 starts and 48 further moves. DFT took a few steps in 14 trials, and went on to relax 2. The search was for the whole molecule, and didn't look for its reactions, whose products may lie much lower. A further search with PET-MAD, from 80 more starts, let the molecule's ligands slip on its metal, and DFT's trials include its best whole poses. Starts were put in contact, so a barrier may lie between the gas and a structure here.", "known_errors": "Against 16 measured energies of NH₃ and small organic molecules on Cu, Ag, Au and Pt, r²SCAN+rVV10 failed our check. It missed them by 0.22 eV on average (31% of their mean), always binding too strongly, and changes between like cases by 0.22 eV (42%). The other methods' errors in the energies were 11% in rev-vdW-DF2, 34% in vdW-DF2 and 55% in RPBE (4 cases). None of those adsorbates had Pt. Against the RPA on its own structures, on Cu, Ru, Mo and TiN, r²SCAN+rVV10 bound molecules more strongly by 0.42 eV on average (44%, in 38 cases), and atoms and radicals by 0.45 eV (12%, in 17). rev-vdW-DF2 did so by 21% and 13%. In 70 random cases, two searches that were at least as thorough as this one differed by over 0.05 eV in five (by up to 1.2 eV, or about 50%), and in a sixth only one of them found a minimum with the molecule whole. So a lower structure is missed in a few per cent or more. In 25 cases, 1.3 to 2 times the area moved the energy by 0.02 eV on average (1%), and 0.19 at most. On ten metallic faces two more held layers moved CO's and O's energies by 0.06 eV on average (2%), and by 0.13 at most.", "notes": ["A ligand has slipped or loosened, so that 4 of the molecule's 8 Pt–C bonds are still near a normal length."], "doubts": ["Some of these results are doubtful; see the notes after them."], "adsorption_energy_eV": {"r²SCAN+rVV10": -1.65, "rev-vdW-DF2": -1.04, "vdW-DF2": null}, "why_null": {"vdW-DF2": "It didn't keep this form in that functional. It is split into C3H9Pt (bonded to the surface's Cu) and C6H7 (bonded to the surface's Cu). Within the adsorbate 5 Pt–C bonds opened."}, "agreement": "The 2 functionals agree on the sign. They span 0.61 eV, or 37% of r²SCAN+rVV10's value.", "in_r²SCAN+rVV10": {"geometry": {"about": "A bond here is a distance within 0.4 Å of the sum of two covalent radii, or 0.3 Å with H.", "binding": "Its Pt is bonded to 4 Cu of the surface; 4 of its C are each bonded to 1 Cu of the surface. Within the adsorbate 4 Pt–C bonds opened.", "bonds_to_the_surface": {"adsorbate Pt (which had bonds to 8 C) to surface Cu": {"ang": [2.61, 2.63, 2.63, 2.64], "bond_index_ICOBI": [0.15, 0.16, 0.16, 0.15]}, "adsorbate C (which had bonds to 2 C, 1 H and 1 Pt) to surface Cu": {"ang": [2.17, 2.17, 2.26], "bond_index_ICOBI": [0.16, 0.16, 0.16]}, "adsorbate C (which had bonds to 3 C and 1 Pt) to surface Cu": {"ang": [2.32], "bond_index_ICOBI": [0.14]}}, "height_of_its_lowest_Pt_over_the_outermost_Cu_ang": 1.98, "its_most_changed_bonds_free_and_adsorbed_ang": {"Pt–C": [[2.327, 4.513], [2.325, 4.463], [2.349, 3.404], [2.328, 3.272]], "C–C": [[1.421, 1.487], [1.434, 1.482], [1.428, 1.399], [1.431, 1.451]], "C–H": [[1.079, 1.097], [1.091, 1.109], [1.089, 1.099], [1.09, 1.096]]}, "largest_move_in_the_slab_but_for_H_ang": {"Cu": 0.15}, "shortest_distance_to_its_periodic_images_ang": 2.26}, "parts_of_the_energy_eV": {"straining_the_slab": 0.17, "straining_the_adsorbate": 3.3, "between_its_periodic_images_without_the_slab": -0.03, "joining_the_two_in_those_shapes": -5.09}, "rVV10's_term_within_the_whole_eV": -1.06, "bader_charges_e": {"net_on_the_adsorbate's_atoms": -0.65, "at_its_closest_bonds_before_and_after": {"adsorbate Pt (which had bonds to 8 C)": [0.55, 0.15], "adsorbate C (which had bonds to 2 C, 1 H and 1 Pt)": [-0.09, -0.13], "adsorbate C (which had bonds to 3 C and 1 Pt)": [-0.06, -0.09], "surface Cu": [-0.02, 0.09]}}, "dipole_of_the_free_adsorbate_debye": 1.8, "work_function_clean_and_covered_eV": [4.66, 3.8], "d_band_centre_of_the_clean_site_from_the_fermi_level_eV": {"Cu": -2.5}, "other_relaxed_structures": [{"binding": "1 of its C is bonded to 1 Cu of the surface.", "closest_bonds": ["adsorbate C (which had bonds to 2 C, 1 H and 1 Pt) to surface Cu, 2.46 Å"], "energy_from_the_same_zero_eV": -1.06}], "structure": {"about": "In Å, from the slab's nearest atom, with z along the outward normal.", "cell_ang": [[10.07, 0.0, 0.0], [0.0, 10.07, 0.0], [0.0, 0.0, 26.0]], "adsorbate": ["Pt 3.86 -1.28 1.87", "C -0.58 -2.09 2.03", "C 0.72 -2.57 2.20", "C 1.02 -3.96 2.67", "C 1.64 -1.41 2.32", "C 0.77 -0.23 2.12", "C -0.56 -0.64 2.00", "H -1.47 -2.68 2.20", "H 1.08 -3.97 3.77", "H 1.97 -4.34 2.29", "H 0.23 -4.65 2.38", "H 2.00 -1.38 3.36", "H 1.08 0.79 2.34", "H -1.43 -0.01 2.14", "C 4.17 -2.72 3.38", "H 4.70 -2.26 4.21", "H 4.76 -3.53 2.96", "H 3.21 -3.11 3.73", "C 3.88 0.30 3.26", "H 2.89 0.74 3.32", "H 4.60 1.05 2.93", "H 4.17 -0.09 4.24", "C 5.94 -1.09 2.15", "H 6.12 -0.95 3.22", "H 6.48 -1.99 1.83", "H 6.38 -0.21 1.64"], "nearest_atoms_of_the_slab": ["Cu 0.00 0.00 0.00", "Cu -0.03 -2.65 0.01", "Cu 7.55 -0.03 -0.20", "Cu 5.01 -0.01 -0.11", "Cu 7.53 -2.61 -0.20", "Cu 5.01 -2.62 -0.10", "Cu -0.02 -5.14 -0.16", "Cu 2.52 -5.10 -0.14", "Cu 2.54 -2.58 -0.01", "Cu 2.53 -0.02 -0.02", "Cu -0.01 2.49 -0.15", "Cu 2.51 2.48 -0.13", "Cu 5.02 2.48 -0.13", "Cu 7.55 2.47 -0.15", "Cu 5.02 -5.10 -0.12", "Cu -2.53 -5.10 -0.15", "Cu 6.27 -1.32 -1.87", "Cu 3.75 -1.31 -1.84", "Cu 6.27 1.21 -1.87"]}}, "as_the_other_functionals_relaxed_it": {"rev-vdW-DF2": {"lattice_longer_by_percent": 1.3, "bond_from_its_Pt_to_Cu_ang": 2.65}}, "orbital_levels_from_the_vacuum_eV": {"about": "An empty level within 1.2 eV of the vacuum is left out.", "r²SCAN+rVV10": {"free_adsorbate": {"highest_filled": -5.28}}}, "notes_on_the_results": {"doubts": ["It counts as whole, but has 4 Pt–C bonds stretched by over 18%, and so has gone part of the way to a reaction."]}, "runs_below": "They are those on the slab with its adsorbate, and any that ran out of memory. The references' had like inputs, and are left out with their warnings. The first steps were stopped after six on purpose, which the DFT code can call a failure.", "run_times": ["relaxations with a learned potential, and not DFT (90 atoms): 31 s on one shared H100.", "search for poses with the learned potential PET-MAD-S 1.6.0 and D3, 2 runs (90 atoms): 1,682 to 2,035 s each on 16 vCPUs (AMD EPYC).", "r²SCAN+rVV10 first steps from several poses in the DFT code, 4 runs (90 atoms): 490 to 1,858 s each on 8 vCPUs (AMD EPYC, Intel Xeon).", "r²SCAN+rVV10 relaxation, 2 runs (90 atoms): 711 to 762 s each on 8 vCPUs (Intel Xeon).", "r²SCAN+rVV10 single point, 2 runs (90 atoms): 200 to 590 s each on 16 vCPUs (AMD EPYC).", "rev-vdW-DF2 relaxation (90 atoms): 656 s on 8 vCPUs (Intel Xeon).", "rev-vdW-DF2 single point (90 atoms): 80 s on 16 vCPUs (Intel Xeon).", "vdW-DF2 relaxation (90 atoms): 945 s on 8 vCPUs (Intel Xeon).", "vdW-DF2 single point (90 atoms): 200 s on 16 vCPUs (Intel Xeon)."]}